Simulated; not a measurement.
{"formula": "Sr2FeIr2", "space_group": "Immm", "property": "relaxed structure and formation energy", "method": {"name": "r²SCAN", "program": "dft", "known_error": "On magnetic metals in our tests, it missed measured formation enthalpies by 0.08 eV per atom and volumes by 2% on average. Its competing phases and elements may have used any of our builds. Put on one zero, their energies agreed within 0.13 meV per atom in nine of ten, but about one magnetic run in fifty ended in another state."}, "notes": ["A learned potential took the relaxation's first steps, and DFT finished it. No distortion of lower symmetry was looked for, except any that an order of spins or orbitals brings, so the crystal may be unstable against one.", "The values with spin–orbit coupling rest on a further run, with no atom moved and the spins started along c. All the others leave it out.", "The hull is built from a list of measured and predicted phases of these elements, in the same method. Most of those were relaxed by a learned potential and then loosely by DFT, which in a few left the potential's cell as it was.", "In our tests the cohesive energies of 22 transition metals missed by 0.4 eV per atom on average, and a compound carries its elements' errors in proportion.", "The states at the Fermi level are averaged over about 0.1 eV.", "Our list of phases has no other structure of this formula, so none was compared.", "r²SCAN puts the magnetic metals Cr, Fe and Co too low in energy beside many of their compounds, so one that has been made can seem unstable, most of all where that element is among its competing phases. In our tests, the formation energies of CoSb, Co₂P, Zr₂Co, HfCo₂, FeGe, FeSi and Cr₃Si lay about 0.1 to 0.2 eV per atom above measured ones, but those of Pt's alloys with Cr or Fe (CrPt₃, FePt, FePt₃ and Fe₃Pt) lay about as far below.", "r²SCAN can give a metal moments that are too large, or that the real one lacks, and can choose the wrong order."], "values": {"formation_energy_eV_per_atom": -0.215, "energy_above_hull_meV_per_atom": 77, "cohesive_energy_eV_per_atom": 4.72, "band_gap_eV": 0.0, "states_at_fermi_level_per_eV_per_atom": 0.47, "unenhanced_sommerfeld_coefficient_mJ_per_K2_per_mol_of_atoms": 1.11, "density_g_per_cm3": 9.15, "volume_Å3_per_atom": 22.34, "magnetic_order": "ferrimagnetic", "kind_of_order_is_decided_in_this_method": true, "net_moment_μB_per_formula_unit": 0.37, "formation_energy_with_spin_orbit_eV_per_atom": -0.208, "band_gap_with_spin_orbit_eV": 0.0, "states_at_fermi_level_with_spin_orbit_per_eV_per_atom": 0.55, "dimensions_of_bonding": 3, "is_polar": false, "nearest_neighbours_Å": {"Fe–Ir": 2.55, "Sr–Ir": 3.16}, "neighbours": {"Sr": "6 Ir (4 at 3.16 and 2 at 3.25 Å), 4 Fe (2 at 3.32 and 2 at 3.62 Å) and 4 Sr at 3.57 Å", "Fe": "4 Ir at 2.55 Å and 8 Sr (4 at 3.32 and 4 at 3.62 Å) [icosahedron]", "Ir": "2 Fe at 2.55 Å, 2 Ir at 2.59 and 2.79 Å and 6 Sr (4 at 3.16 and 2 at 3.25 Å)"}, "lowest_mixture_of_other_formulas": [{"formula": "SrIr", "space_group": "P6_3/mmc", "share_of_atoms": 0.731, "formation_energy_eV_per_atom": -0.361, "structure_is_by_analogy": true}, {"formula": "Fe7Ir", "space_group": "Im-3m", "share_of_atoms": 0.229, "formation_energy_eV_per_atom": -0.096, "structure_is_by_analogy": true}, {"formula": "Sr6Ir", "space_group": "Pnma", "share_of_atoms": 0.04, "formation_energy_eV_per_atom": -0.158, "structure_is_from": "Alexandria"}], "energy_above_that_mixture_meV_per_atom": 77}, "structure": {"cell": {"a": 4.26, "b": 5.377, "c": 9.751}, "sites": [["Sr", "4i", 0, 0, 0.3007], ["Fe", "2b", 0, 0.5, 0.5], ["Ir", "4g", 0, 0.2595, 0]], "relaxed_in": "r²SCAN", "before_relaxation": {"source": "a calculated one from the Alexandria database", "space_group": "Immm", "cell": {"a": 4.3, "b": 5.329, "c": 9.855}, "sites": [["Sr", "4i", 0, 0, 0.3014], ["Fe", "2b", 0, 0.5, 0.5], ["Ir", "4g", 0, 0.2583, 0]]}}, "notes_on_the_results": {"notes": ["The formation energy is relative to fcc Sr (ferromagnetic in r²SCAN, unlike the real metal; the moments lower that metal by about 8 meV per Sr atom), ferromagnetic bcc Fe and fcc Ir."]}, "run_times": {"relaxation_and_ground_state": ["The learned potential PET-OMat, first guess at the structure, which DFT may not use (5 atoms): 8 s on 4 vCPUs (AMD EPYC).", "r²SCAN single point, 6 runs: from 4 s (5 atoms, 300 k-points, light settings) to 18 s (5 atoms, 864 k-points, spin-polarised) on 4 vCPUs (AMD EPYC), summing to 57 s.", "r²SCAN single point, 5 runs (10 atoms, spin-polarised): from 8 s (192 k-points, light settings) to 45 s (432 k-points) on 16 vCPUs, summing to 93 s.", "r²SCAN relaxation, 4 runs (spin-polarised): from 13 s (5 atoms, 360 k-points, 6 steps) to 43 s (10 atoms, 432 k-points, 4 steps) on 16 vCPUs (AMD EPYC), summing to 90 s.", "r²SCAN single point with band energies (10 atoms, 432 k-points, bands at 301 k-points, spin-polarised): 47 s on 16 vCPUs (AMD EPYC).", "r²SCAN single point with density of states (10 atoms, 84 k-points, 672-point k-mesh for the density of states, spin-polarised): 19 s on 16 vCPUs (AMD EPYC).", "r²SCAN+SOC single point with density of states (10 atoms, 84 k-points, 672-point k-mesh for the density of states): 73 s on 16 vCPUs (AMD EPYC).", "Together these used 90 vCPU-minutes."]}}